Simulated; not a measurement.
{"material": "amorphous Ge₃₈Sb₁₃Te₃₀S₁₉", "family": "selector and phase-change alloys", "design": {"base": "Ge", "second": "Te", "second_percent": 30, "third": "Sb", "third_percent": 13, "fourth": "S", "fourth_percent": 19}, "nominal_atomic_percent": {"Ge": 38.0, "S": 19.0, "Sb": 13.0, "Te": 30.0}, "method": "One cell of this glass, which learned potentials quenched from the melt and DFT then relaxed. One cell's values scatter about the glass's. The melts were cooled under a load, which was chosen to bring six trial glasses near their measured densities. So fast a quench leaves more disorder than a real glass has, and the composition may really crystallise or unmix. VASP then calculated the cells in r²SCAN+rVV10 at one k-point, without spin. A cell counts as relaxed if no force is over 0.15 eV/Å. A learned potential proposes how the ions follow a strain or a field, and directions in which it slides are pinned. That can leave one cell's modulus a fifth too high. The moduli are Voigt's averages, an upper bound. Neighbours are counted within 0.4 Å of the sum of their covalent radii but not across four-membered rings, and their means are over the atoms. The mean bond length averages each kind of bond's median. The formation energy is from the elements' crystals and molecules, whose runs had their own cutoff and k-meshes, with no correction. The electrons' responses are plain r²SCAN's. The spectrum is of independent electrons on a finer mesh, with the empty bands raised by HSE06's shift. Tauc's line is fitted where α is 100,000 to 400,000 per cm. The index is at 1550 nm, from that spectrum alone. The index leaves out the defects' absorption, below the Tauc gap or under 0.25 eV in r²SCAN. A nearly gapless cell's index can be a fifth from the others'.", "check_against_measurements": {"summary": "Against measurements on chalcogenide films and glasses, this method's mean error, and its root-mean-square error in a change, were: density 3% low and 4% (32 cases, and 1 with no value); Young's modulus 14% low and 20% (32 cases); index 7% high and 11% (18 cases); dielectric constant κ 4% high and 24% (8 cases, and 2 with no value); Tauc gap 22% low and 29% (27 cases). Over amorphous materials of all sorts, they were 1% high and 2% for 50 bond lengths, and 1% high and 13% for 53 coordination numbers. Between like materials the Tauc gap did no better than predicting no change. There were too few cases to judge dielectric constant κ. No formation energy or thermal conductivity was compared.", "properties": {"density": {"bar": "met", "least_change_taken_as_resolved": "10%"}, "Young's modulus": {"bar": "missed, with an error in a change of 20%, against a bar of 13% and 44% for predicting no change", "least_change_taken_as_resolved": "22%"}, "refractive index": {"bar": "missed, with an error in a change of 11%, against a bar of 3.5% and 22% for predicting no change", "least_change_taken_as_resolved": "13%"}, "mean bond length": {"bar": "missed, with an error in a change of 2.7% among films, against a bar of 2% and 22% for predicting no change", "least_change_taken_as_resolved": "4%"}, "mean coordination number": {"bar": "missed, with an error in a change of 13% (15% among films), against a bar of 10% and 69% for predicting no change", "least_change_taken_as_resolved": "17%"}}, "failed": {"Tauc gap, between like materials": "an error in a change of 29%, against a bar of 9% and 24% for predicting no change"}}, "atoms_in_the_cell": {"Ge": 37, "S": 19, "Sb": 12, "Te": 29}, "density_g_per_cm3": 4.97, "youngs_modulus_gpa": 25.915, "mean_coordination": 2.928, "mean_bond_length_angstrom": 2.608, "formation_energy_ev_per_atom": -0.029, "static_dielectric_constant": 25.781, "refractive_index": 4.101, "tauc_gap_ev": 0.764, "bulk_modulus_gpa": 21.171, "shear_modulus_gpa": 9.998, "electronic_dielectric_constant": 14.997, "hse06_gap_between_levels_at_gamma_ev": 0.817, "failures": [], "structure_from_the_learned_potential": {"cubic_cell_side_angstrom": 14.07, "positions_angstrom": {"Ge": [[2.845, 0.224, 4.699], [5.606, 2.528, 10.857], [9.888, 10.316, 9.596], [0.136, 7.222, 10.938], [4.028, 1.73, 1.729], [11.248, 0.274, 9.508], [4.703, 4.22, 12.623], [8.03, 14.061, 7.4], [2.736, 1.302, 12.521], [12.965, 11.743, 1.708], [5.146, 5.472, 3.632], [0.549, 0.743, 8.187], [5.06, 13.015, 4.68], [6.567, 2.356, 5.594], [3.893, 8.905, 10.409], [10.184, 4.696, 5.104], [8.424, 6.512, 2.809], [5.318, 8.901, 2.685], [0.973, 10.929, 11.304], [2.307, 2.569, 5.357], [4.003, 10.179, 13.892], [12.943, 1.551, 1.703], [9.294, 12.229, 6.336], [8.754, 13.981, 9.799], [8.588, 8.337, 11.136], [7.109, 6.267, 11.047], [7.778, 4.738, 9.225], [11.975, 7.339, 12.117], [9.317, 13.695, 2.985], [6.404, 10.972, 8.212], [5.042, 8.318, 7.103], [11.782, 3.726, 13.04], [7.544, 7.001, 0.498], [13.005, 5.227, 2.043], [12.057, 3.719, 10.519], [6.277, 6.648, 5.726], [0.15, 8.35, 4.614]], "S": [[8.559, 11.87, 10.631], [10.504, 6.518, 3.617], [4.812, 6.255, 11.093], [3.769, 1.224, 10.411], [12.526, 1.414, 10.981], [4.799, 1.387, 13.725], [6.126, 8.754, 9.058], [8.774, 1.682, 6.161], [13.163, 13.137, 13.955], [3.504, 8.133, 3.774], [6.182, 3.235, 8.735], [1.333, 2.793, 7.337], [8.448, 11.952, 4.284], [5.264, 10.371, 6.219], [5.457, 10.122, 11.997], [10.375, 6.809, 10.624], [8.567, 8.616, 13.457], [8.662, 10.318, 7.414], [5.353, 7.524, 0.866]], "Sb": [[12.042, 12.405, 6.386], [1.114, 4.179, 3.589], [4.846, 12.397, 10.888], [1.352, 10.653, 1.908], [13.944, 8.919, 8.935], [10.904, 13.644, 13.068], [3.437, 5.183, 9.075], [2.216, 10.135, 4.678], [11.404, 8.041, 7.924], [11.115, 9.88, 1.25], [2.575, 7.684, 7.961], [0.707, 6.036, 5.949]], "Te": [[12.285, 11.933, 9.357], [12.37, 3.133, 3.898], [12.038, 1.237, 7.203], [6.149, 0.914, 3.091], [5.425, 11.307, 1.837], [11.904, 9.402, 5.369], [2.825, 11.207, 9.218], [11.912, 9.92, 12.603], [13.976, 8.136, 1.979], [10.983, 5.987, 0.116], [9.563, 3.072, 9.927], [1.179, 13.032, 6.183], [10.387, 1.991, 0.491], [12.164, 5.403, 7.022], [3.496, 4.266, 1.716], [1.148, 4.826, 10.641], [12.024, 13.417, 3.508], [5.423, 0.156, 7.145], [7.49, 8.545, 4.2], [1.912, 0.253, 2.237], [1.786, 8.531, 12.498], [2.782, 12.529, 12.909], [8.469, 6.218, 7.166], [9.203, 12.091, 0.724], [0.107, 3.659, 0.099], [7.489, 4.119, 3.229], [4.186, 4.312, 5.84], [7.408, 4.712, 13.223], [7.331, 0.719, 11.84]]}}, "structure_relaxed_by_dft": {"cubic_cell_side_angstrom": 14.138, "positions_angstrom": {"Ge": [[2.847, 0.266, 4.767], [5.585, 2.583, 10.815], [9.912, 10.497, 9.709], [0.163, 7.227, 11.081], [3.96, 1.743, 1.674], [11.396, 0.309, 9.519], [4.651, 4.28, 12.55], [8.188, 0.053, 7.323], [2.713, 1.286, 12.542], [13.035, 11.756, 1.765], [5.004, 5.43, 3.422], [0.637, 0.705, 8.374], [5.087, 13.086, 4.724], [6.547, 2.311, 5.517], [4.135, 9.036, 10.446], [10.034, 4.775, 5.266], [8.392, 6.473, 2.843], [5.279, 8.952, 2.775], [1.091, 10.89, 11.301], [2.17, 2.555, 5.499], [4.201, 10.26, 13.875], [12.991, 1.497, 1.617], [9.484, 12.301, 6.388], [8.926, 0.114, 9.72], [8.593, 8.36, 11.204], [7.211, 6.173, 11.072], [7.819, 4.643, 9.205], [12.02, 7.275, 12.261], [9.369, 13.7, 3.084], [6.519, 11.101, 8.255], [5.155, 8.422, 7.181], [11.5, 3.631, 13.127], [7.483, 7.008, 0.549], [12.872, 5.284, 1.959], [12.035, 3.687, 10.666], [6.142, 6.675, 5.699], [0.136, 8.333, 4.594]], "S": [[8.624, 12.166, 10.625], [10.427, 6.584, 3.768], [4.899, 6.22, 11.056], [3.779, 1.223, 10.442], [12.589, 1.393, 11.093], [4.734, 1.224, 13.774], [6.347, 8.859, 9.122], [8.803, 1.621, 5.851], [13.211, 13.15, 14.072], [3.498, 8.114, 3.868], [6.114, 3.273, 8.683], [1.559, 2.69, 7.635], [8.646, 11.895, 4.354], [5.393, 10.469, 6.253], [5.889, 10.534, 12.324], [10.474, 6.854, 10.646], [8.58, 8.552, 13.547], [8.836, 10.41, 7.482], [5.31, 7.68, 0.876]], "Sb": [[12.263, 12.383, 6.416], [0.733, 4.126, 3.82], [4.993, 12.637, 11.391], [1.404, 10.697, 1.909], [13.933, 8.828, 9.048], [10.941, 13.544, 13.144], [3.426, 5.412, 8.989], [2.197, 10.123, 4.685], [11.384, 8.026, 8.105], [11.195, 9.856, 1.285], [2.721, 8.096, 8.189], [0.657, 6.052, 6.013]], "Te": [[12.327, 11.985, 9.421], [12.133, 3.161, 3.701], [12.278, 1.167, 7.168], [6.113, 0.866, 3.03], [5.227, 11.399, 2.028], [11.991, 9.346, 5.464], [3.212, 11.398, 9.448], [11.96, 9.918, 12.698], [0.046, 8.123, 1.933], [10.77, 5.885, 0.205], [9.996, 3.274, 8.928], [1.516, 13.029, 6.519], [10.328, 1.789, 0.56], [12.195, 5.446, 7.012], [3.389, 4.248, 1.526], [1.188, 4.881, 10.605], [12.157, 13.498, 3.554], [5.557, 0.079, 7.229], [7.47, 8.555, 4.203], [1.788, 0.332, 2.315], [1.874, 8.539, 12.56], [2.644, 12.529, 13.089], [8.342, 6.282, 7.19], [9.283, 12.025, 0.836], [13.992, 3.703, 14.113], [7.437, 4.056, 3.112], [4.043, 4.399, 5.711], [7.322, 4.704, 13.333], [7.743, 1.298, 11.71]]}}, "run_times": ["melt and quench on a learned NEP in LAMMPS, and an anneal on PET-MAD-S 1.6, 6 runs (97 to 103 atoms): 820 to 888 s each on 4 vCPUs (AMD EPYC, Intel Xeon).", "r²SCAN+rVV10 relaxation in VASP, 6 runs (97 to 103 atoms): 707 to 1,426 s each on 16 vCPUs (AMD EPYC, Intel Xeon).", "r²SCAN response to a field in VASP, 4 runs (97 to 103 atoms): 2,239 to 7,007 s each on 16 vCPUs (AMD EPYC).", "r²SCAN+rVV10 force constants in VASP, 2 runs (97 atoms): 587 to 720 s each on 16 vCPUs (AMD EPYC).", "r²SCAN+rVV10 elastic constants in VASP, 6 runs (97 to 103 atoms): 463 to 1,337 s each on 16 vCPUs (AMD EPYC, Intel Xeon).", "HSE06 levels in VASP, 4 runs (97 to 103 atoms): 128 to 385 s each on 16 vCPUs (AMD EPYC, Intel Xeon).", "r²SCAN optical spectrum in VASP, 4 runs (97 to 103 atoms): 417 to 597 s each on 16 vCPUs (AMD EPYC, Intel Xeon)."]}